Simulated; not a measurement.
{"formula": "Ni12SnGe3", "space_group": "P4/mmm", "property": "magnetic moments under pressure", "method": {"name": "r²SCAN, from cells of slightly less and more volume with the shape and atoms relaxed, at 0 K", "program": "dft", "known_error": "In our tests of r²SCAN on three strongly magnetic metals, the net moment's fall with pressure was within 12% of the measured one in two of them, but three times too small in YFe₂, and in 29 crystals whose d ln m/d ln V was 1 or more, another meta-GGA found no magnetic order in half, and typically differed by a factor of two in the rest."}, "notes": ["The values leave out spin–orbit coupling."], "caution": "The crystal's structure or ground state is in some doubt; see the notes after the results.", "values": {"log_moment_slope_with_log_volume": 3.29, "hydrostatic_bulk_modulus_GPa": 206}, "structure": {"cell": {"a": 3.579, "c": 14.244}, "sites": [["Ni", "1a", 0, 0, 0], ["Ni", "1b", 0, 0, 0.5], ["Ni", "2g", 0, 0, 0.256], ["Ni", "4i", 0, 0.5, 0.1345], ["Ni", "4i", 0, 0.5, 0.3778], ["Sn", "1c", 0.5, 0.5, 0], ["Ge", "1d", 0.5, 0.5, 0.5], ["Ge", "2h", 0.5, 0.5, 0.2551]], "relaxed_in": "r²SCAN", "starting_structure": "a calculated one from the Alexandria database"}, "ground_state": {"method": "r²SCAN", "program": "dft", "energy_above_hull_meV_per_atom": 8, "magnetic_order": "ferromagnetic", "kind_of_order_is_decided_in_this_method": false}, "notes_on_the_results": {"notes": ["With 2% less and more volume (steps of 0.02 in ln V), and the shape and atoms relaxed, in the same magnetic order, the pressure changes by +4.33 and −3.93 GPa, which is a bulk modulus of 206 GPa. Each 1% of volume changes a by 0.34% and c by 0.32%.", "The integral of the spin density's size, which is 0.06 μB per atom, changes by −6.75% when squeezed and by +6.39% when stretched, so d ln m/d ln V is 3.29. The net moment changes by −0.034 and +0.031 μB per formula unit.", "The remaining notes are on the crystal's structure and ground state.", "The magnetic order is undecided, since the lowest states are too close to rank with confidence. DFT often gives a metal weak moments that the real one lacks, so this one's may not be real."]}, "run_times": {"this_property": ["r²SCAN relaxation in a fixed cell, 5 runs (16 atoms, 484 k-points, spin-polarised): from 38 s (2 steps) to 90 s (3 steps) on 16 vCPUs (Intel Xeon), summing to 4.9 min."]}}